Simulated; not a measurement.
{"formula": "Sc5Ge3", "space_group": "P6_3/mcm", "property": "relaxed structure and ground state", "method": {"name": "vdW-DF-cx", "program": "VASP 6.6.1", "in_general": "The crystal is relaxed with density functional theory in VASP, a plane-wave PAW code, using vdW-DF-cx, a nonlocal van der Waals functional, with spin. DFT starts from a learned potential's guess (PET-MAD or PET-OMat) where that lies near the starting structure, and from the starting structure too where the guess goes far. A few collinear magnetic orders are tried wherever a moment survives, and the relaxation keeps the starting symmetry unless such an order lowers it. All this is at 0 K, for perfectly ordered crystals, without zero-point energy, spin–orbit coupling or a Hubbard U. VASP gives the energies, forces and stresses, and our own optimiser moves the atoms and the cell, with the stress corrected for the finite cutoff."}, "values": {"volume_Å3_per_atom": 19.6, "density_g_per_cm3": 4.69, "formation_energy_eV_per_atom": -0.916, "band_gap_eV": 0.0, "magnetic_order": "none"}, "structure": {"cell": {"a": 7.885, "c": 5.824}, "sites": [["Sc", "4d", "1/3", "2/3", 0], ["Sc", "6g", 0.2404, 0, 0.25], ["Ge", "6g", 0.6061, 0, 0.25]], "relaxed_in": "vdW-DF-cx", "starting_structure": "a calculated one from the Materials Project", "before_relaxation": {"space_group": "P6_3/mcm", "cell": {"a": 7.943, "c": 5.912}, "sites": [["Sc", "4d", "1/3", "2/3", 0], ["Sc", "6g", 0.2408, 0, 0.25], ["Ge", "6g", 0.6067, 0, 0.25]]}}, "notes_on_the_results": {"notes": ["Relaxed Sc₅Ge₃: space group P6_3/mcm, 16 atoms in the primitive cell, 19.60 Å³ per atom, 4.69 g/cm³", "Neighbours: Sc1 has 6 Ge at 2.83 Å and 8 Sc (2 at 2.91 and 6 at 3.39 Å). Sc2 has 5 Ge (2 at 2.71, 1 at 2.88 and 2 at 3.15 Å) and 10 Sc (2 at 3.28, 4 at 3.39 and 4 at 3.47 Å). Ge has 9 Sc at 2.71 to 3.15 Å. The shortest Ge–Ge distance is 3.36 Å.", "Formation energy: −0.916 eV per atom, from hcp Sc (space group P6_3/mmc) and Ge (space group Fd-3m).", "Magnetism: no moments. No lower state came from starting with parallel spins.", "Band gap (vdW-DF-cx): none, so it is a metal. The density of states at the Fermi level, averaged over about 0.1 eV, is 0.57 per eV per atom."]}, "run_times": {"this_calculation": ["VASP, vdW-DF-cx single point, 4 runs (16 atoms): from 81 s (3×3×3 k-mesh, spin-polarised, light settings) to 2.5 min (175 k-points) on 32 vCPUs, summing to 7.7 min.", "The learned potential PET-OMat, finite-difference Hessian to precondition DFT's relaxation (16 atoms): 9 s on 4 vCPUs (Intel Xeon).", "VASP, vdW-DF-cx relaxation (16 atoms, 80 k-points, 3 steps): 3.9 min on 32 vCPUs (AMD EPYC).", "VASP, vdW-DF-cx single point with band energies (16 atoms, 175 k-points, bands at 64 k-points): 6.2 min on 32 vCPUs (AMD EPYC).", "Together these used 9.5 vCPU-hours."]}}